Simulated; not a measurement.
{"formula": "C32H30Si2", "space_group": "P-1", "property": "refractive index and optical absorption", "method": {"name": "r²SCAN+rVV10 by independent particles, moved to HSE06's gap, without excitons, local fields, phonons or spin–orbit coupling", "program": "dft", "known_error": "In our tests on three crystals of molecules or rare-gas atoms the refractive index was 6 to 9% too high, partly because their relaxed cells are denser than the measured ones."}, "notes": ["Local fields, which are strong in a molecule or a molecular ion, would lower the index most along its bonds, and can halve the birefringence.", "The onsets rest on HSE06's gap, which is too narrow in such crystals, and leave out excitons, which lower a real edge and so take back much of that error, or reverse it. In our two tests, that gap lay 0.3 and 0.4 eV above the measured edge of absorption.", "Coordinates of k are in the reciprocal axes of the conventional cell."], "caution": "Some of these results are doubtful; see the notes after them.", "structure": {"cell": {"a": 5.713, "b": 9.957, "c": 11.583, "alpha": 75.75, "beta": 77.11, "gamma": 85.03}, "sites": [["Si", "2i", 0.1021, 0.2656, 0.3818], ["C", "2i", 0.0034, 0.86, 0.8143], ["C", "2i", 0.005, 0.9293, 0.9064], ["C", "2i", 0.0132, 0.1961, 0.266], ["C", "2i", 0.1618, 0.9581, 0.081], ["C", "2i", 0.1673, 0.8865, 0.986], ["C", "2i", 0.1646, 0.671, 0.5177], ["C", "2i", 0.1812, 0.4171, 0.881], ["C", "2i", 0.1853, 0.3452, 0.7885], ["C", "2i", 0.2658, 0.1227, 0.4728], ["C", "2i", 0.3186, 0.4063, 0.3039], ["C", "2i", 0.3234, 0.9143, 0.159], ["C", "2i", 0.3332, 0.7756, 0.9749], ["C", "2i", 0.3353, 0.378, 0.9588], ["C", "2i", 0.3449, 0.2374, 0.7754], ["C", "2i", 0.4874, 0.8049, 0.1472], ["C", "2i", 0.4931, 0.7333, 0.0523], ["H", "2i", 0.0548, 0.5038, 0.8891], ["H", "2i", 0.0566, 0.3748, 0.7299], ["H", "2i", 0.1063, 0.6342, 0.4474], ["H", "2i", 0.1503, 0.0413, 0.5335], ["H", "2i", 0.2582, 0.4838, 0.231], ["H", "2i", 0.2634, 0.586, 0.5678], ["H", "2i", 0.2884, 0.7545, 0.4714], ["H", "2i", 0.321, 0.9688, 0.2296], ["H", "2i", 0.3554, 0.1661, 0.5288], ["H", "2i", 0.3536, 0.4603, 0.3695], ["H", "2i", 0.3361, 0.722, 0.9036], ["H", "2i", 0.3307, 0.4309, 0.0307], ["H", "2i", 0.344, 0.1796, 0.7074], ["H", "2i", 0.4063, 0.0756, 0.4127], ["H", "2i", 0.4903, 0.3617, 0.2642]], "relaxed_in": "r²SCAN+rVV10", "starting_structure": "a measured one from the Crystallography Open Database"}, "values": {"refractive_index_at_long_wavelengths": 2.09, "electronic_permittivity": 4.49, "refractive_index_at_589_nm": 1.99, "refractive_index_at_589_nm_by_polarisation": {"at 55° from a": 1.56, "at 37° from c": 1.79, "at 38° from a": 2.62}, "birefringence_at_long_wavelengths": 0.831, "birefringence_at_589_nm": 1.062, "abbe_number": null, "onset_of_direct_absorption_at_1_per_μm_eV": 1.01, "onset_above_band_gap_eV": 0.1, "onset_of_direct_absorption_at_10_per_μm_eV": 1.66, "direct_absorption_at_589_nm_per_μm": 0.37, "efficiency_of_an_ideal_solar_cell_0.5_μm_thick_by_direct_absorption_percent": 19.9}, "ground_state": {"method": "r²SCAN+rVV10", "program": "dft", "energy_above_hull_meV_per_atom": 170, "magnetic_order": "none"}, "notes_on_the_results": {"notes": ["Every transition is moved up by 0.36 eV, which makes the least direct gap 1.01 eV, as in HSE06. The band gap in HSE06 is 0.91 eV, and without phonons nothing is absorbed between the two.", "The transition across r²SCAN+rVV10's least direct gap, at the zone-boundary point k = (0.5, 0, 0), is weak: its Kane energy 2|p|²/m is 0.15 eV, as a mean over polarisations. The first transition at that point whose mean Kane energy is 1 eV or more lies 2.08 eV higher.", "Some polarisation reaches 1 per μm at 1.01 eV, but from 1.76 to 2.06 eV none does, and only at 3.19 eV do they all. The first polarisation lies at 37° from c and the last at 51° from a, 77° apart. In between, the strongest absorption falls back to 0.00 per μm, at 1.76 eV.", "Up to 8 eV, the mean ε₂, smoothed by 0.1 eV, has 8 peaks, of which the lowest in energy and the most prominent are 2.1 at 1.1 eV, 7.0 at 3.1 eV, 4.0 at 4.8 eV and 3.1 at 6.6 eV.", "Light of 589 nm lies above the direct gap, so the index there is the real part of a complex one, which we haven't tested and which can change fast with the wavelength. The mean index rises by 0.4624 from 656 to 486 nm, for an Abbe number of 2.1, which doesn't count, since the crystal absorbs at or near those wavelengths.", "The mean indices, the absorption, its onsets and the efficiency are from n and k averaged over the three principal polarisations, whose permittivities are the eigenvalues of the complex tensor. The electronic permittivity is the mean of those eigenvalues in the static limit, and so needn't be the mean index squared. At 589 nm the three polarisations have indices of 1.56, 1.79 and 2.62, and coefficients 4πk/λ of 0.09, 0.51 and 0.52 per μm. The onsets that are given for single polarisations are for linear ones, which needn't be these. Where the polarisations differ much, a real film or powder can be far from their mean, depending on its grains' size and orientation.", "Sunlight (AM1.5G) offers 52.1 mA/cm² above the band gap of 0.91 eV, of which a film 500 nm thick on a mirror, with no reflection at its front, absorbs 35.0 by direct transitions. With only the radiative loss of a perfect absorber with that gap, a film's efficiency would be 19.9%.", "At photon energies where a polarisation has a negative ε₁ and an ε₂ under 0.05, it reflects light and hardly absorbs it, so its k counts as zero in the absorption, the onsets and the efficiency.", "The remaining notes are on the crystal's structure and ground state.", "In our tests on crystals of molecules, so narrow a gap in r²SCAN+rVV10 was typically 25 to 40% narrower than HSE06's, which may itself be too narrow."]}, "run_times": {"this_property": ["HSE06 single point with band energies (64 atoms, 20 k-points, bands at 8 k-points): 47 s on 32 vCPUs (Intel Xeon).", "r²SCAN+rVV10 single point with independent-particle optics (64 atoms, 63 k-points, 235 bands, k·p interpolation between the k-points): 2.6 min on 16 vCPUs (Intel Xeon).", "r²SCAN+rVV10 single point with independent-particle optics (64 atoms, 63 k-points, 1 k-point for the optics, 76 empty bands): 28 s on 16 vCPUs (AMD EPYC).", "Together these used 74 vCPU-minutes."]}}